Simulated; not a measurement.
{"formula": "NaBi3O4Br2", "space_group": "Amm2", "property": "effective masses", "method": {"name": "r²SCAN without spin–orbit coupling or phonons, as the bare bands' conductivity masses, averaged over each edge's carriers at 300 K", "program": "The DFT code and BoltzTraP2 26.3.1", "known_error": "Without spin–orbit coupling, masses in compounds of Tl, Pb, Bi, Po or At can be far off, and in our tests on two lead chalcogenides were about four times the measured ones or more."}, "notes": ["A carrier's mass is the harmonic mean over directions.", "The distance to the next band is the least at one k-point, among the states within 0.1 eV of the edge.", "Spin–orbit coupling on its heavy atoms can change the masses markedly.", "Coordinates of k are in the reciprocal axes of the conventional cell.", "The remaining notes are on the crystal's structure and ground state.", "With spin–orbit coupling a gap in r²SCAN is usually too narrow, so it needn't be nearer the real one than the gap without."], "values": {"electron_mass_mₑ": 0.54, "electron_masses_by_direction_mₑ": {"along b": 0.37, "along a": 0.39, "along c": 3.5}, "electron_density_of_states_mass_mₑ": 0.74, "effective_density_of_conduction_states_at_300_K_per_cm3": 1.6e+19, "conduction_bottom_at": "zone-boundary point k = (0, 0, 1)", "distance_to_the_next_conduction_band_eV": 0.73, "hole_mass_mₑ": 2.1, "hole_masses_by_direction_mₑ": {"along b": 1.2, "along c": 2.9, "along a": 4.6}, "hole_density_of_states_mass_mₑ": 3.6, "effective_density_of_valence_states_at_300_K_per_cm3": 1.7e+20, "valence_top_at": "near k = (0.49, 0.38, 1)", "distance_to_the_next_valence_band_eV": 0.3}, "structure": {"cell": {"a": 5.561, "b": 5.571, "c": 12.694}, "sites": [["Na", "2a", 0, 0, 0], ["Bi", "2a", 0, 0, 0.3173], ["Bi", "2b", 0.5, 0, 0.4933], ["Bi", "2b", 0.5, 0, 0.818], ["O", "8f", 0.2579, 0.2414, 0.4026], ["Br", "2a", 0, 0, 0.6578], ["Br", "2b", 0.5, 0, 0.1485]], "relaxed_in": "r²SCAN", "starting_structure": "a calculated one from the Materials Project"}, "ground_state": {"method": "r²SCAN", "program": "dft", "energy_above_hull_meV_per_atom": 0, "magnetic_order": "none"}, "notes_on_the_results": {"notes": ["The remaining notes are on the crystal's structure and ground state.", "Without spin–orbit coupling, a wide gap in r²SCAN of an oxide of Bi is typically within about 10% of the measured edge of absorption."]}, "run_times": {"this_property": ["r²SCAN single point with band energies, 2 runs (10 atoms, 48 k-points): 9 s (bands at 1 k-point) and 18 s (bands at 58 k-points) on 4 vCPUs (AMD EPYC).", "r²SCAN single point with band energies, 5 runs (10 atoms, 48 k-points): from 13 s (bands at 118 k-points) to 24 s (bands at 262 k-points) on 16 vCPUs (AMD EPYC), summing to 1.7 min.", "BoltzTraP2, band interpolation and Boltzmann transport (10 atoms, 3 bands, 679 irreducible k-points): 17 s on 4 vCPUs (Intel Xeon).", "Together these used 30 vCPU-minutes."]}}